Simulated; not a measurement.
{"formula": "GaV2O5", "space_group": "P-1", "property": "magnetic ground state among collinear orders", "method": {"name": "r²SCAN+U (U = 1 eV on V)", "program": "dft", "known_error": "On oxides and halides with a U in our tests, it told rightly whether a magnet has a net moment or is an antiferromagnet in 158 of 184, missed measured ordered moments by 0.3 μB on average, and gave an order to 10 of 11 that really have none. Its competing phases and elements may have used one too. Put on one zero, their energies agreed within 0.13 meV per atom in nine of ten, but about one magnetic run in fifty ended in another state."}, "notes": ["The moments are spins alone, and a site's is that within a sphere whose radius is about 0.4 of its atom's shortest bond.", "A label such as V1 counts that element's sites, in the structure's order.", "In our tests on oxides, the gap in r²SCAN with a U missed measured ones by 0.5 eV on average, and was about as often too wide as too narrow."], "caution": "Some of these results are doubtful; see the notes after them.", "structure": {"cell": {"a": 6.036, "b": 8.994, "c": 9.776, "alpha": 95.12, "beta": 107.92, "gamma": 99.58}, "sites": [["Ga", "2i", 0.0603, 0.6882, 0.2778], ["Ga", "2i", 0.21, 0.6188, 0.613], ["Ga", "2i", 0.4363, 0.3094, 0.7227], ["V", "1a", 0, 0, 0], ["V", "1d", 0.5, 0, 0], ["V", "2i", 0.0665, 0.9663, 0.65], ["V", "2i", 0.1379, 0.6469, 0.9495], ["V", "2i", 0.2958, 0.3794, 0.3858], ["V", "2i", 0.3645, 0.3533, 0.052], ["V", "2i", 0.4305, 0.0258, 0.3465], ["O", "2i", 0.0012, 0.2378, 0.3883], ["O", "2i", 0.0596, 0.4005, 0.9184], ["O", "2i", 0.0818, 0.5415, 0.3992], ["O", "2i", 0.1081, 0.0226, 0.2137], ["O", "2i", 0.1466, 0.198, 0.6972], ["O", "2i", 0.1817, 0.3778, 0.1805], ["O", "2i", 0.2069, 0.8454, 0.9918], ["O", "2i", 0.238, 0.001, 0.4999], ["O", "2i", 0.294, 0.1545, 0.012], ["O", "2i", 0.3153, 0.6255, 0.8201], ["O", "2i", 0.3519, 0.7991, 0.3048], ["O", "2i", 0.3833, 0.9784, 0.7869], ["O", "2i", 0.4081, 0.4565, 0.6017], ["O", "2i", 0.4419, 0.6001, 0.0818], ["O", "2i", 0.4895, 0.7538, 0.6079]], "relaxed_in": "r²SCAN+U (U = 1 eV on V)", "starting_structure": "a calculated one from the Materials Project"}, "values": {"magnetic_order": "antiferromagnetic", "kind_of_order_is_decided_in_this_method": true, "net_moment_μB_per_formula_unit": 0.0, "site_moments_μB": {"V1": [1.5, -1.5], "V2": [1.51, -1.51], "V3": [0.89, -0.89], "V4": [0.91, -0.91], "V5": [1.42, -1.42], "V6": [0.95, -0.95], "V7": [1.43, -1.43], "O1": [0.07, -0.07], "O4": [0.07, -0.07], "O6": [0.05, -0.05], "O7": [0.11, -0.11], "O9": [0.11, -0.11], "O12": [0.07, -0.07], "O15": [0.04, -0.04]}, "list_of_orders": [{"order": "spins opposed in all of the V3–V3 pairs at 2.96 Å, none of the V4–V6 pairs at 3.01 Å, none of the V3–V7 pairs at 3.02 Å, none of the V5–V5 pairs at 3.14 Å, none of the V2–V4 pairs at 3.44 Å, none of the V1–V4 pairs at 3.45 Å and all of the V3–V7 pairs at 4.25 Å", "energy_meV_per_magnetic_atom": -4.9}, {"order": "the ground state's order (spins opposed in all of the V3–V3 pairs at 2.96 Å, none of the V4–V6 pairs at 3.01 Å, none of the V3–V7 pairs at 3.02 Å, all of the V5–V5 pairs at 3.14 Å, none of the V2–V4 pairs at 3.44 Å, none of the V1–V4 pairs at 3.45 Å and all of the V3–V7 pairs at 4.25 Å)", "energy_meV_per_magnetic_atom": -4.9}, {"order": "parallel spins", "energy_meV_per_magnetic_atom": 0}]}, "ground_state": {"method": "r²SCAN+U", "program": "dft", "energy_above_hull_meV_per_atom": 1}, "notes_on_the_results": {"notes": ["By their coarse meshes of k-points, the list's energies can be several meV off.", "Spins are opposed in all of the V3–V3 pairs at 2.94 Å and in all of the V7–V7 pairs at 2.96 Å. The spins form (001) layers 2.5 to 3.4 Å apart, three up and three down. The pairs that O bridges at over 140° are V–O–V at 4.22 Å (176 to 177°), all opposed.", "This is the lowest state found from 52 collinear starts. The list's distances and energies, per V, are from rougher runs with fewer k-points, on the structure relaxed from parallel spins. With the two compared states relaxed and with the full k-points, this state lies 6.1 meV per V below parallel spins. The list leaves out further states, from +5.6 up.", "The electrons with a U may settle in several states, and this is the lowest that a search found in this cell."]}}